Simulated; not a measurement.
{"formula": "LaCuZn2", "space_group": "Cmcm", "property": "Bader charges", "method": {"name": "r²SCAN, with Bader's analysis of the density", "program": "our DFT code", "known_error": "In our tests on over 100 crystals, our DFT code's and VASP's mean charges of an element differed by 0.01 e in the median, and by about 0.3 e at most, in perchlorates, where our DFT code's match a calculation with all the electrons."}, "notes": ["A Bader charge is not an oxidation state: in a salt it's usually smaller, and in an alloy it also counts how the atoms share the space.", "Our own script averages the atoms' charges, and gives any maximum of the density on a bond between two like atoms of a non-metal or metalloid to those atoms.", "Electrons between the atoms, as in an electride, count as an atom's unless the density has a maximum there."], "values": {"mean_charges_e": {"La": 1.33, "Cu": -0.64, "Zn": -0.34}, "mean_basin_volumes_Å3": {"La": 22.3, "Cu": 17.1, "Zn": 18.2}}, "structure": {"cell": {"a": 4.403, "b": 9.796, "c": 7.039}, "sites": [["La", "4c", 0, 0.0733, 0.25], ["Cu", "4c", 0, 0.784, 0.25], ["Zn", "8f", 0, 0.3573, 0.0608]], "relaxed_in": "r²SCAN", "starting_structure": "a calculated one from the Alexandria database"}, "ground_state": {"method": "r²SCAN", "program": "our DFT code", "energy_above_hull_meV_per_atom": 21, "magnetic_order": "none"}, "run_times": {"this_property": ["Our DFT code, r²SCAN single point with Bader charges (8 atoms, 600 k-points): 34 s on 4 vCPUs (AMD EPYC)."]}}